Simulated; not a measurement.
{"formula": "Ga2AsP", "space_group": "P-4m2", "property": "point defect", "of": {"defect": "interstitial As"}, "method": {"name": "r²SCAN supercell at one k-point, searched from several starting structures in PBEsol, corrected for its size, and set against HSE06's band edges", "program": "VASP 6.6.1, with our DFT code for the band edges and the permittivity, and pydefect 0.10.1 for the correction", "known_error": "This sort of defect wasn't checked systematically, but donors' levels deeper than 0.1 eV were 0.4 eV from measured ones on average, and anion vacancies' 0.6 eV; formation energies were 0.5 eV off for Schottky and Frenkel pairs, nearly all in halides, and a like calculation of neutral oxygen vacancies was 0.8 eV off."}, "notes": ["The remaining notes are on the crystal's structure and ground state.", "The gap in r²SCAN is typically 20 to 30% too narrow, by our tests."], "caution": "Some of these results are doubtful; see the notes after them.", "structure": {"cell": {"a": 3.929, "c": 5.559}, "sites": [["Ga", "2g", 0, 0.5, 0.2585], ["As", "1a", 0, 0, 0], ["P", "1c", 0.5, 0.5, 0.5]], "relaxed_in": "r²SCAN", "starting_structure": "an ordered model of a disordered alloy, made by putting other elements into a structure from the Materials Project or the Crystallography Open Database and relaxing it with the learned potential PET-OMat"}, "values": {"host_band_gap_eV": 1.89, "stable_charges": [1, 0, -1], "transition_levels": [{"charges": "+1/0", "above_valence_band_eV": 0.67, "below_conduction_band_eV": 1.23}, {"charges": "0/-1", "above_valence_band_eV": 0.96, "below_conduction_band_eV": 0.94}], "formation_energy_with_fermi_level_at_valence_band_top_eV": {"+3": 3.38, "+2": 3.25, "+1": 2.84, "0": 3.51, "-1": 4.47}, "formation_energy_with_fermi_level_in_mid_gap_eV": 3.51, "growth_for_these_energies": {"favours_the_defect": "most", "chemical_potentials_from_elements_at_0_K_eV": {"As": 0.0}, "in_equilibrium_with": ["the phases into which the crystal would decompose, in its place", "elemental As"]}, "opposite_growth": {"chemical_potentials_from_elements_at_0_K_eV": {"As": -0.91}, "in_equilibrium_with": ["the phases into which the crystal would decompose, in its place", "elemental Ga", "solid GaP from the Materials Project"], "adds_to_formation_energy_eV": 0.91}, "unpaired_electrons": {"+1": 0, "0": 1, "-1": 0}, "capture_of_a_carrier": {"charge_before": -1, "captures": "hole", "zero_phonon_line_eV": 0.96, "relaxation_energy_eV": 0.25, "mean_phonon_energy_meV": 31, "huang_rhys_factor": null, "classical_barrier_to_nonradiative_capture_eV": null, "emission_peak_if_radiative_eV": 0.71, "emission_width_at_300_K_eV": 0.28}}, "ground_state": {"method": "r²SCAN", "program": "our DFT code", "energy_above_hull_meV_per_atom": 8, "magnetic_order": "none"}, "notes_on_the_results": {"notes": ["Charges from +3 to −3 were calculated, in a supercell of 48 atoms whose images lie 10.4 Å apart. There, at one mean-value k-point, away from Γ, VASP relaxed 60 defect structures with PBEsol, and then, with r²SCAN, the best at each charge that the defect held. A relaxation stops, often at its first step in the second functional, once it is predicted to gain under 4 meV more in the first or 8 meV in the second, and that gain is counted. One that runs out of steps may have up to 50 meV left. The size correction (after Kumagai and Oba) uses a static permittivity of 12.3.", "Aligned by the mean electrostatic potential, HSE06's valence-band top lies 0.20 eV below r²SCAN's, and its conduction-band bottom 0.14 eV above r²SCAN's, whose gap is 1.55 eV with the supercell's settings. Unless it is said below, a deep level stays put while those edges move, so its depth changes by that edge's shift.", "At a charge of −1, it has 4 Ga at 2.39 to 2.44 Å, and one P atom has moved 3.8 Å away from it. At a charge of 0, with one unpaired electron and 61% of the atoms' spin on two P, it has 4 Ga at 2.39 to 2.44 Å, and one P atom has moved 3.7 Å away from it. At a charge of +1, it has 4 Ga at 2.43 to 2.46 Å, and one P atom has moved 3.2 Å away from it.", "At a charge of +3 it or the atoms near it can rearrange, but the best such structure that was found misses being stable by 0.54 eV where it comes nearest: it has 4 Ga at 2.68 to 2.71 Å, 4 As at 2.74 to 2.80 Å and 2 P at 2.77 Å.", "These energies put the crystal 8 meV per atom above its competing phases of other formulas, which is within the functional's error, so it is taken as level with them, which narrows the chemical potentials' range or fixes them.", "At a charge of −1 the defect can capture a hole from the valence-band top, which frees 0.96 eV. The atoms then move, and give 0.25 eV to phonons, so the emission peaks at 0.71 eV. Of that relaxation, 0.07 eV is the correction for the cell's size, mostly for the ions' polarisation beyond it. The motion and its forces are only those within the cell. By the forces that set off that motion, the phonons' mean energy is 31 meV. That makes the band 0.21 eV wide at half its height in the cold, and 0.28 eV at 300 K. The classical barrier to capture and the Huang–Rhys factor are too sensitive to the small forces that were left on the initial structure to be given. Any error in HSE06's gap passes into these energies. Stiff modes rule the phonons' mean energy, so a Huang–Rhys factor made from it would be a lower bound. In our tests in GaN, this method's emission peaks were 0.15 to 0.9 eV too low.", "At charges of +3, +1, −1 and −3, 14 of the structures began with this As exchanged with a nearby P. Low-lying results were relaxed at neighbouring charges too. The promising ones were relaxed with r²SCAN too, and were to count only where they lay over 0.05 eV below the best other structure. In VASP's runs with r²SCAN, those led to a lower structure than the rest of the search did, by 0.28 eV at +2, 0.19 eV at +1, 0.29 eV at 0, 0.29 eV at −1, 0.52 eV at −2 and 0.65 eV at −3. At +2, +1, 0, −1, −2 and −3 this As has taken the place of one P, and lies 0.06 to 0.23 Å from that site. So the defect is there really As on P's site, with an interstitial P 2.43 to 3.94 Å away. At +1 that P has 1 Ga at 2.22 Å and 2 As at 2.30 Å. At 0 that P is bonded to one of the host's P, at 2.09 Å. At −1 that P is bonded to one of the host's P, at 2.14 Å. No barrier between the forms was calculated, so a higher one may persist, with other levels. The distortions that might trap a carrier at −1 were sought only on the As and the atoms nearest it, which needn't include the displaced P. Once this As has the site of one P, and that atom lies about 4.3 Å away or more, the two are taken as separate defects, and aren't counted here. Those may together cost less.", "Where this defect's charge is +2, −1, −2 or −3, an atom has left its site, or a carrier lies some way off, so the defect has no clear centre. The size correction's point charge is then put at whichever of several places, among the defect's parts, makes the correction largest. One point charge describes so extended a defect only roughly, so those energies and their levels are less sure.", "With the Fermi level at the valence-band top, the formation energy is 8.40 eV at a charge of −2 and 10.38 eV at −3. By these runs those charges are never stable, and in a larger cell the defect may not keep them.", "The size correction reaches 1.8 eV, so the energy at a charge of +3 is less sure. Each charge's spin was chosen in PBEsol, at a k-point that splits degenerate levels, so a higher one may be the true one. Only its likeliest places were calculated, so a lower one may have been missed. Only the nearest neighbours are listed, so longer bonds may be left out.", "Another form of this crystal is 4 meV per atom lower, so this one may be unstable to a distortion that this supercell can't hold."]}, "run_times": {"this_property": ["Our DFT code, r²SCAN single point (4 atoms, 96 k-points): 5 s on 4 vCPUs (AMD EPYC).", "Our DFT code, HSE06 single point with band energies (4 atoms, 108 k-points, bands at 1 k-point): 13 s on 16 vCPUs (AMD EPYC).", "Our DFT code, r²SCAN single point with band energies (4 atoms, 216 k-points, bands at 4 k-points): 7 s on 4 vCPUs (AMD EPYC).", "Our DFT code, r²SCAN DFPT Γ-point phonons, permittivity and Born charges with their ground state (4 atoms, 245 k-points, 1,183-point k-mesh for the density and further k-points of its own for the field's response): 41 s on 4 vCPUs (AMD EPYC).", "pydefect, finite-size charge corrections, 68 runs: 2 to 5 s each on 4 vCPUs, summing to 2.9 min.", "Its runs, timed or not, include those on the perfect crystal, and any on an element, but not those behind its hull of competing phases."]}}